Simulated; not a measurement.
{"material": "amorphous Si₅₈Al₄₂ oxynitride with 55% N", "nominal_atomic_percent": {"Al": 17.47, "N": 32.12, "O": 26.28, "Si": 24.13}, "how_its_cells_were_made": "The learned potential PET-MAD-S 1.6 cooled 6 melts of about 99 atoms (starting temperature 3800 to 4400 K) at 83 to 97 K/ps, with its pressure corrected to DFT's, to 45% of their starting temperature, and then to 300 K in a few ps. VASP, in r²SCAN+rVV10 without spin, then relaxed each glass's atoms and volume at 0 K. Springs kept the hot anions from pairing. So fast a quench leaves more disorder than a real glass has, and the composition may really crystallise or unmix.", "cell": "Number 3 of 6. One cell's values scatter about the glass's.", "atoms_in_the_cell": {"Al": 17, "N": 33, "O": 26, "Si": 25}, "structure": {"method": "A learned potential's quench, last relaxed in r²SCAN+rVV10 by our DFT code.", "cubic_cell_side_angstrom": 10.384, "positions_angstrom": {"Al": [[6.63, 5.31, 2.4], [3.55, 1.56, 5.2], [2.67, 8.09, 0.69], [8.74, 3.75, 5.3], [3.01, 0.33, 10.2], [1.05, 5.42, 4.33], [0.4, 6.48, 1.41], [9.21, 7.16, 4.0], [6.94, 5.36, 6.98], [6.21, 0.22, 7.2], [7.98, 7.85, 7.12], [9.22, 5.21, 9.26], [2.41, 6.88, 6.67], [5.6, 2.81, 1.95], [8.66, 2.55, 2.67], [5.47, 4.29, 4.62], [3.3, 5.38, 1.64]], "N": [[4.55, 9.23, 7.1], [0.44, 4.31, 9.27], [0.47, 0.35, 3.15], [1.11, 5.64, 7.01], [5.81, 7.81, 9.34], [4.37, 1.24, 9.38], [0.87, 7.8, 0.32], [5.82, 4.58, 8.29], [9.84, 2.73, 1.12], [2.25, 0.81, 7.93], [6.41, 7.1, 6.68], [9.6, 2.55, 4.27], [8.65, 6.07, 7.75], [0.01, 0.39, 6.21], [6.35, 5.39, 0.54], [4.94, 7.9, 4.32], [3.84, 6.52, 7.72], [9.58, 7.89, 6.02], [6.89, 1.53, 8.33], [9.78, 10.15, 0.65], [9.81, 1.56, 8.81], [4.86, 5.51, 3.25], [3.08, 3.7, 8.14], [6.68, 10.25, 0.19], [3.97, 10.36, 4.43], [9.64, 5.41, 5.07], [2.8, 1.59, 2.7], [3.01, 9.78, 1.57], [8.18, 0.82, 2.45], [5.36, 1.04, 2.13], [1.53, 1.22, 0.35], [7.01, 3.6, 2.82], [1.84, 8.62, 6.79]], "O": [[10.2, 9.09, 8.41], [9.21, 8.6, 2.97], [7.43, 6.71, 3.31], [0.83, 2.93, 7.04], [1.54, 5.0, 1.19], [2.99, 9.1, 9.39], [2.88, 7.0, 2.42], [2.09, 4.27, 3.54], [6.66, 9.3, 2.99], [4.35, 2.89, 4.18], [3.94, 3.67, 1.71], [4.48, 1.69, 6.72], [8.48, 8.08, 10.08], [1.86, 1.85, 5.06], [6.44, 10.03, 5.58], [3.78, 6.48, 0.25], [7.05, 4.46, 5.45], [4.5, 4.66, 6.01], [5.63, 7.62, 1.6], [8.08, 3.76, 9.37], [2.54, 6.5, 4.88], [6.14, 2.75, 0.19], [7.42, 9.33, 8.03], [0.26, 6.48, 3.12], [8.6, 3.15, 6.94], [9.52, 5.41, 0.69]], "Si": [[4.28, 4.85, 7.59], [4.98, 9.34, 5.28], [3.8, 6.76, 3.81], [9.45, 10.07, 2.38], [8.37, 2.37, 8.29], [0.21, 9.13, 6.77], [0.29, 4.08, 0.54], [5.41, 6.78, 0.22], [3.12, 3.14, 3.09], [6.76, 0.14, 1.95], [6.5, 4.18, 9.76], [6.01, 1.26, 9.75], [6.17, 7.81, 3.13], [3.96, 0.33, 2.76], [0.36, 1.33, 4.64], [10.04, 8.78, 10.04], [2.89, 9.52, 7.76], [1.4, 4.17, 7.91], [3.56, 2.0, 8.06], [7.13, 8.9, 9.62], [10.25, 1.36, 0.09], [5.16, 7.6, 7.7], [1.67, 0.61, 1.96], [0.61, 1.39, 7.51], [9.92, 6.16, 6.57]]}}, "density": {"method": "The volume that VASP's r²SCAN+rVV10 gave after the learned potential's quench.", "known_error": "It was 4% from the measured density (root mean square) in 45 oxide glasses and dense films.", "g_per_cm3": 3.02}, "thermal_conductivity": {"method": "Calculated by the harmonic theory of Allen and Feldman, in r²SCAN+rVV10 without spin, by our plane-wave PAW DFT code. That relaxed the cell's atoms again at its volume, to 0.003 eV/Å, and found its force constants by perturbation theory, at 500 eV and Γ. They were interpolated to 4×4×4 wavevectors, with the long-ranged forces of the Born charges. A mode's diffusivity sums its couplings to the others by the heat flux, and we gave that sum's delta function a Gaussian's standard deviation of 1.7 meV, which is four spacings of the lower half of the modes. The modes have Bose–Einstein statistics, and the structure is frozen at every temperature. Anharmonicity, the long free paths of sound waves, any electrons' heat and a film's interfaces are left out.", "known_error": "It usually reads low, and it failed its check on films. For about 55 bulk oxide glasses at room temperature, it gave a median 0.8 of the measured value, and 0.65 to 1.1 for eight in ten. About a quarter of those were measured as diffusivities, which we multiplied by our own heat capacities. For 19 oxide and nitride films the median was 0.8 too, but that range was 0.5 to 1.6, and it predicted the changes between one laboratory's films no better than assuming none. In–Zn and In–Ga–Zn oxides read 0.45 to 0.75, and no oxide of Hf or Zr could be checked. Other temperatures are nearly unchecked, and the cold values can be much lower still, as Si₃N₄'s was at 100 K.", "at_300_k_w_per_m_k": 1.39, "along_x_y_and_z_at_300_k_w_per_m_k": [1.4, 1.44, 1.34], "by_temperature_w_per_m_k": {"100 K": 0.524, "150 K": 0.842, "200 K": 1.08, "250 K": 1.26, "300 K": 1.39, "400 K": 1.57, "500 K": 1.67, "600 K": 1.74}}, "dielectric_response": {"method": "Perturbation theory in r²SCAN+rVV10 by our DFT code, on a shifted 2×2×2 mesh, with the ions' part from the harmonic modes at Γ. One soft mode can dominate that part in a cell.", "known_error": "These weren't themselves checked against measurements. In 356 oxide cells both constants were a median 2% above those of a method in VASP, whose static constant erred by about 25% against measured oxides. That one was 1.6 to 1.8 times too high for five of nine films with much La or Zr, and only 0.4 to 0.6 of the four highest measured constants, those of Nb₂O₅, SrTa₂O₆, LaLuO₃ and a bismuth borate.", "electronic_dielectric_constant": 3.47, "static_dielectric_constant": 9.46, "mean_born_charges_e": {"Al": 2.83, "N": -2.32, "O": -1.99, "Si": 3.2}}, "run_times": ["r²SCAN+rVV10 relaxation, perturbation theory with a field and Allen–Feldman sums in our DFT code (101 atoms): 342 s on 16 vCPUs (AMD EPYC)."]}